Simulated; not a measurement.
{"material": "amorphous SiO₂/largely crystalline HfO₂ with an oxide layer of 75% Sn and 25% Ga", "family": "dipole layers between amorphous silica and largely crystalline hafnia", "design": {"dopant": "Sn", "codopant": "Ga", "share": 25}, "added_cations_1e14_per_cm2": {"Ga": 1.81, "Sn": 5.44}, "method": "Learned potentials made this structure. NEP89 quenched the two films, and PET-MAD relaxed them, and then, with every mass set to 25 u, melted the middle of the stack at 5000 K, held it at 3200 K for 4.5 ps, cooled it to 1400 K in 9 ps and then to 100 K, and relaxed it. r²SCAN at 500 eV (PAW, Γ point, dipole correction) then relaxed it for up to 12 steps, towards 0.12 eV/Å. Atoms tagged 0 stayed where the potentials put them, and those tagged 2 moved as one body. The undoped stacks' and crystalline oxides' values were calculated beforehand in the DFT code, with the same PAW files. A threshold shift is the vacuum step of a blank, which is the same stack with a layer of HfO₂, less this stack's.", "check_against_measurements": "This method missed its check: for six elements, differences between mean shifts were 0.32 V off, where 0.25 was allowed and predicting no change gives 0.44. That supports a large change's direction, and not its size. The other quantities are unchecked. No measured shift was compared for Ga. No measured shift was compared for Sn.", "limits": "There is no silicon channel, gate metal or fixed charge, and the layer was put at the interface by hand. The potentials have no explicit long-range electrostatics. PET-MAD's energies favour large dipoles more than r²SCAN's do, so it probably exaggerates differences between layers. The slab's free faces can set its gap. The melt's height is fixed by an assumed volume for each oxide, which the added thickness mostly repeats.", "note": "This is one small glass. Its step scatters from glass to glass by 0.6 to 1.2 V, depending on the layer, so only the mean of many is a prediction. A state's shares are as the DFT code divides it among the atoms, and another division would give other shares.", "zero_of_the_shifts": "The blank only adds HfO₂ to HfO₂, which should shift nothing, yet its vacuum step lies 0.26 ± 0.05 V from that of the stack with no layer, for an unknown cause. So the zero of these shifts is unsure by about that much, and those from the blank were mostly more negative than the measured ones.", "threshold_shift_of_all_cells_V": {"mean": 0.114, "standard_error": 0.069, "cells": 120, "mean_from_the_stack_with_no_layer": 0.375}, "r2SCAN": {"vacuum_step_hafnia_less_silica_eV": -2.435, "slab_gap_eV": 2.683, "highest_filled_state_shares": {"Si": 0.03, "O": 0.97, "Hf": 0.0, "Sn": 0.0, "Ga": 0.0}, "lowest_empty_state_shares": {"Si": 0.01, "O": 0.59, "Hf": 0.04, "Sn": 0.33, "Ga": 0.02}, "threshold_shift_V": 0.652, "largest_force_left_eV_per_angstrom": 0.082, "dopants": {"Ga": {"effective_coordination_number": 4.46, "oxygen_bond_angstrom": 1.901, "share_of_its_oxygens_on_Si": 0.11, "share_of_its_oxygens_on_Hf": 0.89}, "Sn": {"effective_coordination_number": 4.48, "oxygen_bond_angstrom": 1.994, "share_of_its_oxygens_on_Si": 0.32, "share_of_its_oxygens_on_Hf": 0.5}}, "Si_O_Si_bridges": 42, "oxygens_on_one_Si": 12, "O_O_bonds": 0}, "structure_from_the_learned_potentials": {"cell_angstrom": [10.5, 10.5, 29.0], "elements": "Si Si Si O O Si O Si O O O O O Si O Si O Si O O O Si O O Si O O O O O Si Si Si O Si Si O Si O O O O Si O Si O O O O O Si Si O O O Si Si O O O Si O O Si O O O O O O O O O O Hf O Hf Hf Hf O O Hf O O O O O O Hf Hf O Hf Hf O O Hf Hf O O Hf Hf Hf O O O Hf O Hf O Hf Hf O O O O O Hf O O Hf O O O O O O O O O O Hf O O O O O Hf O O Hf O O O Hf O Sn Sn Sn O O O O O Ga Sn O O O O Ga O O O O Sn Sn O", "tags": "01111111100001010101110111110010001100111110011111000000000100001001011121112222112112211221212212122121211122121112112211112121121122212122222111111111111111111111111", "positions_angstrom": [[6.223, 4.49, 6.452], [6.193, 4.239, 9.589], [8.574, 2.693, 10.657], [3.507, 2.385, 12.325], [8.701, 7.704, 12.939], [0.847, 5.692, 10.603], [0.947, 5.027, 9.135], [9.383, 4.743, 15.669], [3.587, 7.213, 15.319], [4.187, 0.811, 5.802], [7.568, 8.087, 5.904], [6.368, 3.982, 7.98], [7.666, 4.291, 5.704], [3.906, 8.604, 11.613], [9.73, 7.758, 7.385], [4.719, 2.132, 11.334], [4.166, 2.169, 7.996], [6.209, 10.422, 12.312], [9.373, 4.705, 7.639], [8.952, 2.359, 12.189], [9.275, 3.982, 14.241], [9.707, 2.553, 13.616], [4.89, 8.663, 6.257], [5.589, 5.003, 15.552], [9.078, 7.496, 11.39], [5.805, 5.773, 9.796], [7.655, 7.461, 10.594], [6.905, 10.017, 10.864], [3.679, 10.112, 8.095], [10.27, 10.38, 7.112], [7.41, 0.038, 9.375], [9.988, 9.17, 8.126], [6.169, 7.696, 6.712], [6.127, 0.39, 8.277], [6.223, 7.322, 9.845], [3.006, 6.598, 13.89], [9.416, 6.224, 5.355], [9.2, 7.764, 5.85], [9.933, 3.21, 9.992], [1.446, 4.73, 11.7], [2.509, 9.269, 11.033], [9.822, 6.094, 11.023], [1.236, 8.556, 10.299], [8.571, 9.499, 8.803], [10.389, 3.931, 8.651], [4.926, 8.075, 10.464], [8.1, 1.451, 9.741], [7.524, 3.896, 10.443], [1.72, 7.025, 10.394], [9.27, 1.304, 14.534], [9.216, 4.729, 6.009], [3.746, 9.859, 6.475], [6.428, 7.874, 8.336], [5.076, 3.48, 5.847], [2.205, 9.547, 5.935], [0.645, 10.102, 5.779], [0.906, 2.618, 6.11], [0.977, 9.071, 8.746], [0.717, 1.18, 5.307], [5.051, 3.384, 10.369], [3.995, 2.358, 6.376], [5.842, 6.102, 6.414], [2.51, 2.918, 5.984], [4.596, 0.791, 8.758], [4.329, 0.92, 10.314], [0.59, 2.769, 7.73], [10.373, 3.712, 5.433], [6.957, 10.026, 13.715], [10.183, 8.895, 5.084], [10.225, 8.639, 10.977], [5.979, 1.551, 12.195], [3.324, 5.014, 13.876], [9.786, 4.668, 22.094], [4.519, 8.582, 20.071], [7.847, 4.915, 18.461], [0.837, 2.463, 13.59], [1.036, 0.532, 22.387], [6.285, 8.441, 23.484], [2.781, 3.194, 23.486], [6.285, 9.915, 22.095], [9.885, 9.101, 18.365], [9.638, 2.127, 19.791], [6.285, 1.942, 21.901], [1.153, 8.568, 20.095], [4.582, 6.04, 20.282], [4.533, 1.898, 23.859], [1.035, 1.903, 23.859], [4.44, 3.321, 20.153], [6.146, 2.237, 19.833], [9.785, 3.196, 23.486], [2.786, 9.918, 22.1], [9.89, 7.465, 19.773], [6.282, 3.193, 23.486], [9.634, 5.888, 18.476], [1.035, 7.151, 23.86], [9.788, 8.445, 23.488], [8.356, 8.021, 14.823], [2.786, 1.945, 21.901], [7.992, 3.298, 19.71], [4.535, 0.531, 22.386], [4.533, 5.779, 22.379], [7.945, 10.025, 18.599], [6.288, 7.191, 21.897], [3.58, 2.511, 15.637], [8.031, 1.898, 23.857], [1.155, 10.062, 18.719], [2.808, 4.054, 18.369], [2.638, 2.46, 19.724], [8.036, 7.148, 23.853], [1.034, 5.784, 22.383], [6.298, 7.455, 19.818], [1.031, 4.345, 23.913], [3.966, 6.461, 17.954], [0.375, 4.552, 16.31], [4.604, 0.793, 20.291], [4.534, 4.339, 23.907], [1.038, 5.101, 18.088], [1.07, 0.56, 16.857], [9.791, 1.947, 21.902], [2.786, 8.443, 23.486], [0.663, 3.348, 19.359], [8.358, 4.078, 16.745], [1.231, 6.052, 20.069], [6.544, 6.358, 18.057], [8.033, 4.34, 23.908], [7.868, 6.001, 20.286], [9.788, 9.917, 22.099], [8.092, 8.507, 19.995], [3.035, 1.128, 18.267], [6.284, 4.665, 22.094], [2.877, 7.442, 19.622], [1.002, 0.921, 20.188], [4.536, 7.146, 23.853], [2.784, 7.194, 21.899], [9.796, 7.197, 21.9], [10.154, 8.909, 15.476], [8.034, 5.78, 22.382], [8.052, 0.747, 20.287], [2.782, 4.667, 22.098], [8.035, 0.529, 22.386], [4.537, 9.588, 23.911], [8.034, 9.589, 23.912], [1.037, 9.593, 23.916], [4.652, 10.104, 18.637], [8.976, 6.304, 15.488], [2.258, 3.644, 13.044], [2.991, 0.693, 16.08], [1.531, 8.046, 15.748], [4.784, 10.31, 16.448], [3.607, 7.36, 12.61], [6.602, 1.856, 15.423], [2.853, 9.09, 18.212], [1.377, 7.055, 17.496], [6.377, 0.049, 15.444], [5.433, 3.178, 16.116], [4.738, 9.729, 12.43], [5.848, 3.724, 18.113], [6.262, 8.9, 18.315], [1.421, 6.915, 14.129], [4.438, 4.808, 18.879], [6.318, 0.937, 18.362], [2.355, 9.691, 14.996], [6.466, 7.895, 15.433], [7.943, 9.927, 16.371], [5.243, 6.736, 16.403], [9.753, 0.328, 16.107], [9.356, 1.115, 18.056]]}, "structure_after_r2SCAN": {"cell_angstrom": [10.5, 10.5, 29.0], "elements": "Si Si Si O O Si O Si O O O O O Si O Si O Si O O O Si O O Si O O O O O Si Si Si O Si Si O Si O O O O Si O Si O O O O O Si Si O O O Si Si O O O Si O O Si O O O O O O O O O O Hf O Hf Hf Hf O O Hf O O O O O O Hf Hf O Hf Hf O O Hf Hf O O Hf Hf Hf O O O Hf O Hf O Hf Hf O O O O O Hf O O Hf O O O O O O O O O O Hf O O O O O Hf O O Hf O O O Hf O Sn Sn Sn O O O O O Ga Sn O O O O Ga O O O O Sn Sn O", "tags": "01111111100001010101110111110010001100111110011111000000000100001001011121112222112112211221212212122121211122121112112211112121121122212122222111111111111111111111111", "positions_angstrom": [[6.223, 4.49, 6.452], [6.144, 4.26, 9.568], [8.525, 2.728, 10.602], [3.49, 2.443, 12.342], [8.585, 7.834, 12.824], [0.886, 5.66, 10.645], [0.948, 5.011, 9.168], [9.219, 5.087, 15.399], [3.34, 7.52, 15.141], [4.187, 0.811, 5.802], [7.568, 8.087, 5.904], [6.368, 3.982, 7.98], [7.666, 4.291, 5.704], [3.925, 8.634, 11.556], [9.73, 7.758, 7.385], [4.66, 2.172, 11.299], [4.166, 2.169, 7.996], [6.2, 10.482, 12.213], [9.373, 4.705, 7.639], [8.875, 2.423, 12.144], [9.196, 4.378, 13.938], [9.576, 2.852, 13.529], [4.89, 8.663, 6.257], [5.451, 5.358, 15.33], [9.085, 7.478, 11.336], [5.735, 5.784, 9.791], [7.689, 7.384, 10.51], [6.922, 10.012, 10.825], [3.679, 10.112, 8.095], [10.27, 10.38, 7.112], [7.414, 0.047, 9.336], [9.988, 9.17, 8.126], [6.169, 7.696, 6.712], [6.127, 0.39, 8.277], [6.226, 7.308, 9.821], [2.821, 6.762, 13.755], [9.416, 6.224, 5.355], [9.2, 7.764, 5.85], [9.906, 3.218, 9.982], [1.538, 4.702, 11.728], [2.518, 9.277, 11.002], [9.868, 6.071, 11.114], [1.247, 8.541, 10.281], [8.571, 9.499, 8.803], [10.389, 3.931, 8.651], [4.966, 8.123, 10.435], [8.072, 1.472, 9.707], [7.475, 3.926, 10.42], [1.73, 7.013, 10.401], [8.939, 1.864, 14.631], [9.216, 4.729, 6.009], [3.746, 9.859, 6.475], [6.428, 7.874, 8.336], [5.076, 3.48, 5.847], [2.205, 9.547, 5.935], [0.645, 10.102, 5.779], [0.906, 2.618, 6.11], [0.977, 9.071, 8.746], [0.717, 1.18, 5.307], [4.992, 3.41, 10.332], [3.995, 2.358, 6.376], [5.842, 6.102, 6.414], [2.51, 2.918, 5.984], [4.596, 0.791, 8.758], [4.286, 0.931, 10.31], [0.59, 2.769, 7.73], [10.373, 3.712, 5.433], [6.991, 10.182, 13.629], [10.183, 8.895, 5.084], [10.228, 8.616, 10.942], [5.956, 1.596, 12.109], [3.092, 5.196, 13.991], [9.584, 5.044, 21.828], [4.31, 8.942, 19.834], [7.654, 5.246, 18.135], [0.686, 2.593, 13.633], [0.835, 0.91, 22.121], [6.084, 8.818, 23.218], [2.58, 3.571, 23.22], [6.084, 10.292, 21.829], [9.621, 9.35, 18.092], [9.462, 2.51, 19.539], [6.083, 2.319, 21.635], [0.882, 8.895, 19.868], [4.388, 6.394, 20.033], [4.332, 2.275, 23.593], [0.833, 2.28, 23.593], [4.245, 3.691, 19.9], [5.943, 2.6, 19.556], [9.583, 3.573, 23.22], [2.585, 10.294, 21.834], [9.63, 7.753, 19.507], [6.08, 3.57, 23.22], [9.449, 6.176, 18.212], [0.834, 7.528, 23.594], [9.586, 8.822, 23.222], [8.131, 8.352, 14.609], [2.584, 2.322, 21.635], [7.792, 3.654, 19.393], [4.333, 0.908, 22.12], [4.331, 6.156, 22.114], [7.722, 10.362, 18.396], [6.086, 7.568, 21.631], [3.264, 2.811, 15.206], [7.829, 2.275, 23.591], [0.842, 10.355, 18.494], [2.63, 4.389, 18.074], [2.469, 2.79, 19.419], [7.834, 7.525, 23.587], [0.833, 6.161, 22.117], [6.083, 7.796, 19.562], [0.829, 4.722, 23.647], [3.714, 6.817, 17.74], [0.204, 4.878, 16.053], [4.357, 1.18, 20.019], [4.332, 4.716, 23.641], [0.881, 5.474, 17.793], [0.891, 0.804, 16.612], [9.589, 2.324, 21.637], [2.584, 8.82, 23.22], [0.482, 3.694, 19.068], [8.185, 4.381, 16.452], [1.033, 6.4, 19.797], [6.3, 6.671, 17.819], [7.832, 4.717, 23.643], [7.704, 6.371, 20.0], [9.586, 10.294, 21.833], [7.865, 8.866, 19.785], [2.934, 1.551, 17.905], [6.082, 5.042, 21.828], [2.657, 7.82, 19.404], [0.825, 1.272, 19.92], [4.335, 7.523, 23.587], [2.582, 7.571, 21.633], [9.594, 7.574, 21.634], [9.938, 9.27, 15.173], [7.832, 6.156, 22.116], [7.844, 1.137, 20.037], [2.58, 5.044, 21.832], [7.833, 0.906, 22.12], [4.336, 9.965, 23.645], [7.832, 9.966, 23.646], [0.836, 9.97, 23.65], [4.425, 10.454, 18.392], [8.775, 6.646, 15.333], [2.257, 3.65, 13.191], [2.769, 0.981, 15.805], [1.309, 8.383, 15.423], [4.537, 10.576, 16.214], [3.626, 7.357, 12.508], [6.166, 2.104, 15.109], [2.598, 9.476, 18.034], [1.136, 7.428, 17.184], [6.165, 0.278, 15.267], [5.136, 3.532, 15.805], [4.763, 9.739, 12.412], [5.606, 4.034, 17.813], [6.041, 9.238, 18.083], [1.249, 7.201, 13.836], [4.234, 5.162, 18.626], [6.112, 1.268, 18.116], [2.164, 10.007, 14.684], [6.232, 8.268, 15.275], [7.738, 10.273, 16.23], [5.005, 7.083, 16.184], [9.55, 0.626, 15.916], [9.253, 1.374, 17.879]]}, "run_times": ["melt and quench of 2 cells with the learned potential PET-MAD, 64 runs (167 atoms): 2,105 to 6,058 s each on 4 vCPUs (AMD EPYC, Intel Xeon).", "r²SCAN relaxation, 128 runs (167 atoms): 113 to 1,350 s each on 16 vCPUs (AMD EPYC, Intel Xeon).", "HSE06 single point, 4 runs (167 atoms): 551 to 1,048 s each on 16 vCPUs (Intel Xeon)."]}